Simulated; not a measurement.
{"formula": "Li2MgPb", "space_group": "Fm-3m", "property": "orbital make-up of the electronic states", "method": {"name": "r²SCAN, with Löwdin's projections of the states", "program": "our DFT code", "known_error": "In our tests on 61 crystals, our DFT code and VASP agreed within 0.05 eV on a centre and 1 point on a share nine times in ten, but another choice of orbitals often changes a share by 10 to 60% of itself, and typically moves a centre by 0.1 eV, or by 0.3 for an early metal's d and 0.7 for a metal's p."}, "notes": ["Our DFT code projects the states on free atoms' orbitals, made orthogonal by Löwdin's method, and our own script averages over energy, so counts and shares are approximate.", "A shell's centre is the mean energy of the middle 80% of its filled states, over all its element's atoms, and its marks are the means around their 10% and 90% points. Its count includes its share of the bonds, so a formally empty shell has one too.", "Energies are from the Fermi level, and states are counted down to −17 eV. A shell may have gaps between its marks, so its centre is a mean and needn't be a level. Weight in a distant band can pull a mark far out, and the centre too.", "Densities of states are of both spins, and are converged to about 5%, except beside narrow peaks and in dips. Those at the Fermi level are averaged over about 0.1 eV, so beside a steep edge they take in its tail.", "The rest of the states lies in shells that aren't named, such as most elements' outer s, or in no orbital, as between the atoms. Most metals' empty p shells aren't projected on, so their neighbours' counts and shares take in part of that weight.", "These states are calculated without spin–orbit coupling, which would split Pb 6p.", "The remaining notes are on the crystal's structure and ground state.", "A real form can lie above another if it is made at high pressure or temperature. DFT can also misrank two forms, as r²SCAN puts rutile above anatase, and hcp Co above bcc."], "structure": {"cell": {"a": 6.766}, "sites": [["Li", "8c", 0.25, 0.25, 0.25], ["Mg", "4a", 0, 0, 0], ["Pb", "4b", 0.5, 0.5, 0.5]], "relaxed_in": "r²SCAN", "starting_structure": "a measured one from the Crystallography Open Database"}, "values": {"filled_shells": {"Pb 6s": {"electrons_per_atom": 1.7, "centre_eV": -8.78, "lower_mark_eV": -9.4, "upper_mark_eV": -5.3}, "Pb 6p": {"electrons_per_atom": 4.1, "centre_eV": -2.13, "lower_mark_eV": -4.0, "upper_mark_eV": -0.6}}, "states_at_the_fermi_level_per_eV_per_atom": 0.22, "mean_states_per_eV_per_atom_in_ranges_from_the_fermi_level": {"−1.5 to 0 eV": 0.31, "−0.3 to 0 eV": 0.23, "0 to 0.3 eV": 0.2, "0 to 1.5 eV": 0.19}, "shares_at_the_fermi_level_percent": {"Pb 6p": 63, "Pb 6s": 3, "the rest": 35}, "states_at_the_fermi_level_per_eV_per_atom_of_its_element": {"Pb 6s": 0.022, "Pb 6p": 0.55}}, "ground_state": {"method": "r²SCAN", "program": "our DFT code", "energy_above_hull_meV_per_atom": 34, "magnetic_order": "none"}, "notes_on_the_results": {"notes": ["Within 1.5 eV of the Fermi level the density of states, per eV and atom and averaged over about 0.1 eV, is highest (0.38) at the lower end of that range. Within 1.5 eV of the Fermi level it is lowest (0.14) at +0.60 eV.", "The remaining notes are on the crystal's structure and ground state.", "The crystal lies 34 meV per atom above another structure of this formula, one built by analogy with a form of Li₂MgSi, in space group P-43m."]}, "run_times": {"this_property": ["Our DFT code, r²SCAN single point with density of states (4 atoms, 9×9×9 k-mesh, 17×17×17 k-mesh for the density of states): 8 s on 4 vCPUs (AMD EPYC)."]}}